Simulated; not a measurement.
{"formula": "Sr2InGaO5", "space_group": "Cmc2_1", "property": "Seebeck coefficient against doping and temperature", "of": {"carriers": "holes"}, "method": {"name": "Boltzmann equation at a constant relaxation time, on HSE06's bands with spin–orbit coupling, as our own script fitted them to its levels and r²SCAN's", "program": "The DFT code and BoltzTraP2 26.3.1", "known_error": "In our only tests with gaps over 1 eV in r²SCAN, on three oxides and TiCoSb, whose gaps reach 2.2 eV, it fell short of all 14 measured coefficients, typically by a third."}, "notes": ["BoltzTraP2 interpolated the bands from 287 k-points that symmetry leaves distinct, and misses further points near the edges by about 3 meV.", "Each mass is that of one parabolic band with as many holes and the same conductivity or Seebeck coefficient.", "While one sign of carrier conducts, the coefficient depends on how the relaxation time changes with energy, and not on its length. The second set of values has scattering in proportion to the density of states, which in doped crystals missed measurements by more, nearly always falling short, and sometimes had the wrong sign.", "Doping only moves the Fermi level in the static crystal's bands, which is crude at 10²¹ per cm³. Phonon drag and polarons are left out, and whether the crystal can be so doped or so heated isn't calculated.", "The remaining notes are on the crystal's structure and ground state.", "The gap in r²SCAN is typically 20 to 30% too narrow, by our tests."], "caution": "Some of these results are doubtful; see the notes after them.", "structure": {"cell": {"a": 3.286, "b": 14.198, "c": 10.529}, "sites": [["Sr", "4a", 0, 0.1184, 0], ["Sr", "4a", 0, 0.1324, 0.4251], ["In", "4a", 0, 0.2177, 0.7047], ["Ga", "4a", 0, 0.4948, 0.2376], ["O", "4a", 0, 0.0539, 0.6758], ["O", "4a", 0, 0.2868, 0.0685], ["O", "4a", 0, 0.2955, 0.3385], ["O", "4a", 0, 0.3764, 0.6962], ["O", "4a", 0, 0.5002, 0.9121]], "relaxed_in": "r²SCAN", "starting_structure": "a calculated one from the Alexandria database"}, "values": {"net_doping_per_cm3": [1e+18, 1e+19, 1e+20, 1e+21], "seebeck_coefficient_microvolt_per_K": {"300 K": [733, 535, 337, 147], "600 K": [798, 600, 402, 205], "900 K": [828, 630, 431, 232]}, "seebeck_coefficient_with_scattering_by_density_of_states_microvolt_per_K": {"300 K": [707, 509, 312, 121], "600 K": [772, 573, 375, 179], "900 K": [805, 607, 408, 210]}, "seebeck_coefficient_by_axis_microvolt_per_K": {"a": {"300 K": [768, 570, 372, 182], "600 K": [823, 625, 426, 226], "900 K": [850, 652, 453, 253]}, "b": {"300 K": [737, 540, 347, 192], "600 K": [883, 685, 488, 297], "900 K": [936, 739, 540, 342]}, "c": {"300 K": [723, 525, 327, 135], "600 K": [787, 589, 390, 194], "900 K": [815, 617, 418, 219]}}, "conductivity_over_relaxation_time_1e18_per_ohm_m_s": {"300 K": [0.011, 0.11, 1.1, 11], "600 K": [0.0098, 0.098, 0.98, 9.4], "900 K": [0.0084, 0.084, 0.84, 8.1]}, "conductivity_over_relaxation_time_by_axis_1e18_per_ohm_m_s": {"a": {"300 K": [0.0071, 0.071, 0.72, 8.1], "600 K": [0.0082, 0.082, 0.82, 8.4], "900 K": [0.0078, 0.078, 0.78, 7.8]}, "b": {"300 K": [0.00026, 0.0026, 0.026, 0.25], "600 K": [0.00034, 0.0034, 0.034, 0.37], "900 K": [0.00047, 0.0047, 0.047, 0.5]}, "c": {"300 K": [0.026, 0.26, 2.5, 23], "600 K": [0.021, 0.21, 2.1, 20], "900 K": [0.017, 0.17, 1.7, 16]}}, "fermi_level_below_the_valence_band_top_eV": {"300 K": [-0.16, -0.1, -0.04, 0.04], "600 K": [-0.37, -0.25, -0.13, 0.0], "900 K": [-0.6, -0.42, -0.24, -0.05]}, "conductivity_mass_in_electron_masses": {"300 K": [2.6, 2.6, 2.6, 2.7], "600 K": [2.9, 2.9, 2.9, 3.0], "900 K": [3.4, 3.4, 3.4, 3.5]}, "seebeck_mass_in_electron_masses": {"300 K": [6.4, 6.4, 6.3, 5.9], "600 K": [5.3, 5.3, 5.3, 5.0], "900 K": [4.4, 4.4, 4.4, 4.2]}, "highest_power_factor_over_relaxation_time_1e10_W_per_m_K2_s": {"300 K": 23, "600 K": 40, "900 K": 44}, "doping_at_that_power_factor_per_cm3": {"300 K": 9e+20, "600 K": 1e+21, "900 K": 1e+21}, "seebeck_coefficient_at_that_power_factor_microvolt_per_K": {"300 K": 159, "600 K": 205, "900 K": 232}, "gap_of_these_bands_eV": 3.88}, "ground_state": {"method": "r²SCAN", "program": "dft", "energy_above_hull_meV_per_atom": 21, "magnetic_order": "none"}, "notes_on_the_results": {"notes": ["The bands are r²SCAN's, corrected by a fit to HSE06's own levels at 51 k-points. Near the edges the fit misses a point that is left out of it by about 11 meV, on average.", "The bands have a gap of 3.88 eV, against a gap of 2.94 eV in r²SCAN with spin–orbit coupling.", "Within 0.3 eV of their top, the valence bands have maxima at a point near k = (0.26, 0.16, 0) (2 valleys), at the zone-boundary point k = (0, 1, 0) (one valley, 0.07 eV lower), at the zone-boundary point k = (0, 1, 0.5) (one valley, in one spin–orbit branch, 0.14 eV lower), at a point near k = (0.05, 0.47, 0) (4 valleys, in one spin–orbit branch, 0.15 eV lower) and further off at other points. Here k is in the reciprocal axes of the conventional cell. Near the valence band's top the fit misses one of HSE06's own levels by 48 meV, so a valley there may be only the fit's, and the holes' masses and coefficients may be well off. Valleys with a barrier of under 15 meV between them count as one. Where the coupling parts the spins, a valley that is named for a point may lie beside it.", "The values without an axis are for grains of all orientations side by side. It can conduct under 5% as well along b as it does at best, so the coefficient there is of little use.", "The highest power factor is sought among the dopings of 10¹⁷ to 10²¹ per cm³ that give the coefficient the carriers' own sign, and leave the Fermi level within 0.5 eV of the gap. At 600 and 900 K it is still rising at one of those limits."]}, "run_times": {"this_property": ["r²SCAN+SOC single point with band energies, 7 runs (18 atoms, 81 k-points): from 18 s (bands at 11 k-points) to 76 s (bands at 97 k-points) on 16 vCPUs (AMD EPYC), summing to 4.5 min.", "Gaussian-process model of a hybrid's correction to the bands, 4 runs: 2 to 3 s each on 4 vCPUs (AMD EPYC), summing to 10 s.", "HSE06+SOC single point with band energies, 4 runs (18 atoms, 20 k-points, light settings): from 2.8 min (bands at 9 k-points) to 3.6 min (bands at 12 k-points) on 16 vCPUs (AMD EPYC), summing to 13 min.", "BoltzTraP2, band interpolation and Boltzmann transport (18 atoms, 32 bands, 287 irreducible k-points): 9 s on 4 vCPUs (AMD EPYC).", "BoltzTraP2, band interpolation and search for valleys (18 atoms, 32 bands, 287 irreducible k-points): 5 s on 4 vCPUs (AMD EPYC).", "Together these used 4.6 vCPU-hours."]}}